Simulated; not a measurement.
{"series": "Loss of GeH3 from MMe2(GeH3) as a radical, in the gas", "what_changes": "the central atom, M", "about": "These values are gathered from the members' own records, and the series may have further members that aren't given here. A pair of members is compared in the methods that have both. The methods disagree on it if two put it in opposite orders, each by more than any stated margin, and it's otherwise too close to tell if one is within that margin. Signs are counted likewise. A percentage is null where the mean size is within the margin. Agreement between methods doesn't show that they're right.", "quantities": [{"quantity": "the reaction's enthalpy at 298 K, in kJ/mol", "methods_and_checks": ["Single points, in Gaussian bases, on PBE0-D3(BJ) structures, with shared vibrational and spin–orbit terms. CCSD(T) is in a triple-zeta basis, with MP2's correction to quadruple zeta. A member may never have been made. The check that follows covers only the members that are marked as within it. On 36 measured main-group bond enthalpies (nearly all to H, halogens or alkyls, and none of them to Ga or In), ωB97M-V is off by a mean of 10 kJ/mol (3.1%), and passes the marks that were set beforehand."], "members": [{"member": "AlMe2(GeH3)", "ωB97M-V": 292.3, "PBE0-D3(BJ)": 281.4, "r²SCAN-D4": 274.0, "ωB97M(2)": 293.6, "CCSD(T)": 294.3}, {"member": "GaMe2(GeH3)", "ωB97M-V": 275.1, "PBE0-D3(BJ)": 275.2, "r²SCAN-D4": 267.5, "ωB97M(2)": 284.0, "CCSD(T)": 287.4}, {"member": "InMe2(GeH3)", "ωB97M-V": 252.5, "PBE0-D3(BJ)": 249.7, "r²SCAN-D4": 239.0, "ωB97M(2)": 258.2, "CCSD(T)": 258.1}], "agreement": {"margin": 4.0, "all methods": {"on_each_member's_sign": {"agree": 3, "disagree": 0}, "on_each_pair's_order": {"agree": 3, "disagree": 0}}, "PBE0-D3(BJ) against ωB97M-V": {"on_each_member's_sign": {"agree": 3, "disagree": 0}, "on_each_pair's_order": {"agree": 3, "disagree": 0}, "mean_difference": -4.53, "mean_absolute_difference_as_percent_of_the_mean_size": 1.7, "mean_absolute_difference_in_changes_between_members_as_percent_of_their_mean_size": 27.6}, "r²SCAN-D4 against ωB97M-V": {"on_each_member's_sign": {"agree": 3, "disagree": 0}, "on_each_pair's_order": {"agree": 3, "disagree": 0}, "mean_difference": -13.1, "mean_absolute_difference_as_percent_of_the_mean_size": 4.8, "mean_absolute_difference_in_changes_between_members_as_percent_of_their_mean_size": 26.9}, "ωB97M(2) against ωB97M-V": {"on_each_member's_sign": {"agree": 3, "disagree": 0}, "on_each_pair's_order": {"agree": 3, "disagree": 0}, "mean_difference": 5.3, "mean_absolute_difference_as_percent_of_the_mean_size": 1.9, "mean_absolute_difference_in_changes_between_members_as_percent_of_their_mean_size": 19.1}, "CCSD(T) against ωB97M-V": {"on_each_member's_sign": {"agree": 3, "disagree": 0}, "on_each_pair's_order": {"agree": 3, "disagree": 0}, "mean_difference": 6.63, "mean_absolute_difference_as_percent_of_the_mean_size": 2.4, "mean_absolute_difference_in_changes_between_members_as_percent_of_their_mean_size": 25.9}}}, {"quantity": "the length of the bond that breaks, in Å", "methods_and_checks": ["Relaxed in PBE0-D3(BJ), in the DFT code. On 33 measured gas-phase bond lengths, PBE0-D3(BJ) is off by a mean of 0.009 Å (0.5%), and passes the marks that were set beforehand."], "members": [{"member": "AlMe2(GeH3)", "PBE0-D3(BJ)": 2.476}, {"member": "GaMe2(GeH3)", "PBE0-D3(BJ)": 2.436}, {"member": "InMe2(GeH3)", "PBE0-D3(BJ)": 2.611}]}]}